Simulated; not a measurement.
{"title": "SiH₄(g) + H* → SiH₃* + H₂(g), at a surface Si atom on H-covered Si(110)", "sort": "exchange with a surface group", "process": "epitaxy on Si from the vapour, or its doping, pretreatment or contamination", "equation": "SiH₄(g) + H* → SiH₃* + H₂(g)", "surface": "H-covered Si(110): unreconstructed. Each dangling bond bears H. The site is a surface Si atom. In the equation, * marks a group on the surface.", "molecules": ["silane"], "series": [{"series": "exchange with a surface group, as the face changes (reaction: SiH₄(g) + H* → SiH₃* + H₂(g); crystal: Si; cover of the other sites: H)", "what_changes": "the face", "here": "(110), at a surface Si atom"}, {"series": "exchange with a surface group, as the reaction changes (crystal: Si; face: (110); cover of the other sites: H; at a surface Si atom)", "what_changes": "the reaction", "here": "SiH₄(g) + H* → SiH₃* + H₂(g)"}, {"series": "exchange with a surface group, as the crystal changes (reaction: SiH₄(g) + H* → SiH₃* + H₂(g); face: (110); cover of the other sites: H)", "what_changes": "the crystal", "here": "Si, at a surface Si atom"}], "method": {"slab": "The slab has 5 atomic layers, and was built at the bulk's r²SCAN+rVV10 lattice constants. Its lowest layer is held, as is the underside's ending of H. The top's reconstruction and cover were chosen, and weren't tested against others. For this record DFT relaxed all but the 24 held atoms of the slab's 84 (Si₆₀H₂₄), in a periodic cell of 11.53 by 10.87 Å at 90° (1.25 nm²) that is 30 Å high.", "dft": "Plane-wave PAW DFT in our DFT code, with a cutoff of 510 eV (around which the plane waves fade out), a 2×2 mesh of k-points shifted from Γ by 0.5 and 0.5 of a step, Gaussian smearing of 0.02 eV and a dipole correction. Each gas is one molecule in a box, at the same cutoff. Structures were converged on r²SCAN+rVV10's own forces, to 0.03 eV/Å unless a doubt says otherwise, by our optimiser, in which a learned potential only chooses the next point. Each energy is then a single point with a search for lower electronic states, magnetic ones included. The values in HSE06-D3(BJ), rev-vdW-DF2, RPBE and ωB97M-V are such single points on r²SCAN+rVV10's structures, and not those methods' own minima or saddles. RPBE has no dispersion term, so can put a state that dispersion binds, as it does a large adsorbed molecule, far too high.", "search": "Paths were searched with the potential PET-MAD (PET-MAD-S 1.6, learned from r²SCAN without spin), with D3(BJ) added. From 2 choices of reacting atoms it relaxed 111 poses with the bonds half made, tried to climb from 22 of them to saddles, and drove the bonds from 10 other starts, and found 12 paths, repeats included. The choices were of these sorts: the two bonds swap partners; the molecule's Si atom gives one of its own H atoms to the leaving group, and takes the surface's. 5 of the lowest paths were then tried in DFT. The record gives one that runs downhill from the gas if there is one, and otherwise the lowest, preferring those without side reactions. Each saddle has a negative curvature in DFT, and was followed down on both sides. A lower path, or another reaction altogether, may exist. Any barrier between the gas and the path's start wasn't searched for in DFT.", "clusters": "A value “on a cluster” is the slab's in ωB97M-V, plus the named method's less ωB97M-V's on H14Si5, which is cut from each structure around the reacting atoms, with H on its 7 cut bonds. A gas is its own cluster. Those runs are our DFT code's, all-electron and scalar-relativistic, with the functionals in x2c-TZVPPall with added diffuse functions, and with no counterpoise correction. CCSD(T) is on restricted Hartree–Fock orbitals, with a frozen core and frozen natural orbitals, in x2c-TZVPPall, and MP2 adds the step to x2c-QZVPPall with diffuse functions, without extrapolating. Whatever the cluster leaves out, such as most of a molecule's binding by dispersion, stays the hybrid's. As a test of the cut, the change from r²SCAN+rVV10 to ωB97M-V in the barrier differs by 0.01 eV between cluster and slab, or 1% of that value.", "zero_point_terms": "They are harmonic, from the vibrations of 12 atoms at and around the reacting bonds, with all the others held. Each is for r²SCAN+rVV10's own states, and needn't suit a method whose value is between others.", "warnings": "The optimiser's points go through the program's interface for dynamics, which can warn of a trajectory's energy whenever the search jumps to an unrelated structure. A real change of electronic state at a given structure shows against its single point, and is then listed as a doubt."}, "known_errors": ["This sort of step hasn't been checked against measurements. Where 17 of our saddles' energies from the gas were set against experiments, mostly for small molecules on silicon and metals, r²SCAN+rVV10 was off by 0.38 eV on average (70% of their mean size), and too low in 16. On the same structures the error was 0.30 eV (55%) in rev-vdW-DF2, 0.28 eV (51%) in RPBE.", "In 94 random steps of this kind, a second search with two to four times the tries found a path more than 0.1 eV lower, or one with no barrier, in 6, where barriers averaged 1.0 eV. Six slower ones hadn't ended, and neither search can find a mechanism that wasn't among its routes.", "On our structures, mostly of non-metals, VASP's single points repeated 133 of r²SCAN+rVV10's barriers to 0.008 eV on average (1% of their mean size), and 159 reaction energies to 0.012 eV (1%). A finer k-mesh moved such values by under 0.01 eV on average (under 1%), and by 0.17 eV at most.", "Energies are electronic ones, extrapolated to no smearing, with no zero-point, thermal or entropy terms and no spin–orbit coupling. They hold for this slab and coverage, and the slab's size wasn't varied for this case."], "reacting_bonds": {"site_and_mechanism": "the molecule's Si atom gives one of its own H atoms to the leaving group, and takes the surface's", "bonds_to_form": ["Si85–Si5", "Si85–H83", "H87–H86"], "bonds_to_break": ["Si85–H86", "Si85–H87", "Si5–H83"]}, "outcome": "Two saddles were found on the path.", "values": [{"quantity": "barrier", "definition": "The energy of saddle 1 less that of the path's start. It's the path's largest rise from a minimum to a later saddle.", "eV": {"r²SCAN+rVV10": 2.34, "CCSD(T) on a cluster": 2.54, "HSE06-D3(BJ)": 2.38, "rev-vdW-DF2": 2.23, "RPBE": 2.26, "ωB97M-V": 2.49}, "agreement": "The slab's 4 methods with dispersion span 0.26 eV, or 11% of r²SCAN+rVV10's value.", "zero_point_term_to_add_eV": {"r²SCAN+rVV10": -0.12}}, {"quantity": "saddle's energy from the gas", "definition": "The energy of saddle 1 less that of the reactants apart. It's negative where the saddle lies below the gas's level.", "eV": {"r²SCAN+rVV10": 2.21, "CCSD(T) on a cluster": 2.38, "HSE06-D3(BJ)": 2.18, "rev-vdW-DF2": 2.08, "RPBE": 2.34, "ωB97M-V": 2.32}, "agreement": "The slab's 4 methods with dispersion agree on the sign, and span 0.24 eV, or 11% of r²SCAN+rVV10's value. RPBE, without dispersion, has the same sign as r²SCAN+rVV10.", "zero_point_term_to_add_eV": {"r²SCAN+rVV10": -0.09}}, {"quantity": "reverse barrier", "definition": "The energy of saddle 1 less that of the path's end. It's the largest such rise on the way back from the path's end.", "eV": {"r²SCAN+rVV10": 2.3, "CCSD(T) on a cluster": 2.45, "HSE06-D3(BJ)": 2.4, "rev-vdW-DF2": 2.21, "RPBE": 2.15, "ωB97M-V": 2.35}, "agreement": "The slab's 4 methods with dispersion span 0.19 eV, or 8% of r²SCAN+rVV10's value.", "zero_point_term_to_add_eV": {"r²SCAN+rVV10": -0.02}}, {"quantity": "largest rise", "definition": "Each method's own largest rise from one state to a later one, between the reactants and the products, among the states that it calculated. In r²SCAN+rVV10 it's from the path's start to saddle 1.", "eV": {"r²SCAN+rVV10": 2.34, "CCSD(T) on a cluster": 2.54, "HSE06-D3(BJ)": 2.38, "rev-vdW-DF2": 2.23, "RPBE": 2.34, "ωB97M-V": 2.49}, "agreement": "The slab's 4 methods with dispersion span 0.26 eV, or 11% of r²SCAN+rVV10's value.", "zero_point_term_to_add_eV": {"r²SCAN+rVV10": -0.12}}, {"quantity": "adsorption energy", "definition": "The energy of the path's start less that of the reactants apart. It's negative where the gas binds, before it reacts. Only places near the reacting sites were searched.", "eV": {"r²SCAN+rVV10": -0.13, "CCSD(T) on a cluster": -0.17, "HSE06-D3(BJ)": -0.2, "rev-vdW-DF2": -0.15, "RPBE": 0.08, "ωB97M-V": -0.17}, "agreement": "The slab's 4 methods with dispersion agree on the sign, and span 0.07 eV, or 54% of r²SCAN+rVV10's value. RPBE, without dispersion, has the opposite sign to r²SCAN+rVV10.", "zero_point_term_to_add_eV": {"r²SCAN+rVV10": 0.03}}, {"quantity": "reaction energy", "definition": "The energy of the products apart less that of the reactants apart. It's negative where the step releases energy. The surface after was relaxed from this path's end, and may not be in its lowest form.", "eV": {"r²SCAN+rVV10": -0.07, "CCSD(T) on a cluster": -0.05, "HSE06-D3(BJ)": -0.19, "rev-vdW-DF2": -0.11, "RPBE": 0.19, "ωB97M-V": -0.01}, "agreement": "The slab's 4 methods with dispersion agree on the sign, and span 0.18 eV. RPBE, without dispersion, has the opposite sign to r²SCAN+rVV10.", "zero_point_term_to_add_eV": {"r²SCAN+rVV10": -0.1}}, {"quantity": "reaction energy before anything leaves", "definition": "The energy of the path's end less that of the reactants apart.", "eV": {"r²SCAN+rVV10": -0.09, "CCSD(T) on a cluster": -0.07, "HSE06-D3(BJ)": -0.22, "rev-vdW-DF2": -0.13, "RPBE": 0.19, "ωB97M-V": -0.03}, "agreement": "The slab's 4 methods with dispersion agree on the sign, and span 0.19 eV. RPBE, without dispersion, has the opposite sign to r²SCAN+rVV10.", "zero_point_term_to_add_eV": {"r²SCAN+rVV10": -0.07}}, {"quantity": "desorption energy of what leaves", "definition": "The energy of the products apart less that of the path's end. It includes the surface's relaxation afterwards, and no barrier to it was searched for.", "eV": {"r²SCAN+rVV10": 0.01, "CCSD(T) on a cluster": 0.02, "HSE06-D3(BJ)": 0.03, "rev-vdW-DF2": 0.02, "RPBE": 0.0, "ωB97M-V": 0.02}, "agreement": "The slab's 4 methods with dispersion agree on the sign, and span 0.02 eV.", "zero_point_term_to_add_eV": {"r²SCAN+rVV10": -0.03}}], "rate_constants": {"about": "log₁₀ of rates in s⁻¹ over one saddle at one site, by harmonic transition-state theory. Each takes its method's energies, and r²SCAN+rVV10's quantum vibrations of the atoms that the zero-point terms cover, with those under 50 cm⁻¹ raised to that. The spread is that of the methods with dispersion. It isn't the whole error, since tunnelling, other paths, anharmonic motion and the other atoms' entropy are left out. None is given where a barrier is too low for the theory, or from a molecule that the method binds by under 3kT. They haven't been checked against measurements, and aren't rates of growth or etching.", "tables": [{"of": "From the gas over saddle 1. It's for a free site and an ideal gas at 1 Torr, and holds while adsorbed molecules mostly desorb again. None is given where they would mostly fill the site.", "rates": [{"celsius": 400, "log10_per_second": {"r²SCAN+rVV10": -11.0, "CCSD(T) on a cluster": -12.2, "HSE06-D3(BJ)": -10.7, "rev-vdW-DF2": -10.0, "RPBE": -11.9, "ωB97M-V": -11.7}, "spread_in_decades": 2.2}, {"celsius": 600, "log10_per_second": {"r²SCAN+rVV10": -7.0, "CCSD(T) on a cluster": -8.0, "HSE06-D3(BJ)": -6.9, "rev-vdW-DF2": -6.3, "RPBE": -7.8, "ωB97M-V": -7.6}, "spread_in_decades": 1.7}, {"celsius": 800, "log10_per_second": {"r²SCAN+rVV10": -4.5, "CCSD(T) on a cluster": -5.3, "HSE06-D3(BJ)": -4.4, "rev-vdW-DF2": -3.9, "RPBE": -5.1, "ωB97M-V": -5.0}, "spread_in_decades": 1.4}, {"celsius": 1000, "log10_per_second": {"r²SCAN+rVV10": -2.8, "CCSD(T) on a cluster": -3.5, "HSE06-D3(BJ)": -2.7, "rev-vdW-DF2": -2.3, "RPBE": -3.3, "ωB97M-V": -3.2}, "spread_in_decades": 1.2}]}]}, "notes": ["Where two minima follow each other on the path, the saddle between them wasn't located. They can differ in conformation or in bonding."], "states": {"about": "All of these are r²SCAN+rVV10's, unless a key names another method. An atom's number is its place in the cell, and a bonded neighbour is any atom within about 1.3 times the sum of the covalent radii, which at a saddle can be a mere contact. Energies count from the surface before the step, with any arriving gas far away. An imaginary wavenumber is from DFT's curvature along a direction that the optimiser's model gave, so its size is a lower limit. Stiff vibrations are the harmonic ones above 1300 cm⁻¹, of the atoms around the reacting bonds alone. Bader's charges are left out where their basins were doubtful, and on a slab with covalent bonds between like atoms, where their signs can mislead. Löwdin's are on another scale, and are too positive by the electrons that their orbitals miss, as their mean shows. A slab's gap and edges are those of the whole thin slab at its k-points, surface states and underside included, so they aren't the material's own. Those points omit Γ, so they can overstate even the slab's gap, and serve only to compare states. Where a molecule has no bound empty level, its LUMO is a state of its box. The dipole is the whole cell's, and is positive where its positive end is on top.", "in_order": [{"state": "the surface before the step", "is": "a minimum", "lengths_Å": {"Si5–H83": 1.5}, "stiff_vibrations_per_cm": [2146, 2147, 2152], "bonded_neighbours_Å": {"Si5": "H83 1.50, Si2 2.34, Si3 2.34, Si17 2.35", "H83": "Si5 1.50"}, "loewdin_charges_e": {"Si5": 0.14, "H83": -0.05, "mean of all atoms": 0.04}, "gap_eV": {"r²SCAN+rVV10": 2.07, "HSE06-D3(BJ)": 2.5}, "band_edges_from_the_vacuum_eV": {"r²SCAN+rVV10": {"highest_filled": -5.29, "lowest_empty": -3.23}, "HSE06-D3(BJ)": {"highest_filled": -5.52, "lowest_empty": -3.02}}, "dipole_e_Å": 0.0}, {"state": "the arriving gas", "is": "a molecule of SiH₄", "lengths_Å": {"H87–H86": 2.42, "Si85–H86": 1.48, "Si85–H87": 1.48}, "stiff_vibrations_per_cm": [2237, 2242, 2243, 2244], "bonded_neighbours_Å": {"Si85": "H88 1.48, H87 1.48, H86 1.48, H89 1.48", "H86": "Si85 1.48", "H87": "Si85 1.48"}, "loewdin_charges_e": {"Si85": 0.56, "H86": -0.08, "H87": -0.08, "mean of all atoms": 0.05}, "homo_lumo_gap_eV": {"r²SCAN+rVV10": 8.81, "HSE06-D3(BJ)": 9.0}}, {"state": "the path's start", "is": "a minimum", "energy_eV": -0.13, "lengths_Å": {"Si85–Si5": 4.4, "Si85–H83": 3.56, "H87–H86": 2.42, "Si85–H86": 1.48, "Si85–H87": 1.48, "Si5–H83": 1.49}, "stiff_vibrations_per_cm": [2146, 2152, 2157, 2234, 2238, 2240, 2244], "bonded_neighbours_Å": {"Si5": "H83 1.49, Si2 2.34, Si3 2.35, Si17 2.35", "H83": "Si5 1.49", "Si85": "H87 1.48, H86 1.48, H88 1.48, H89 1.48", "H86": "Si85 1.48", "H87": "Si85 1.48"}, "loewdin_charges_e": {"Si5": 0.14, "H83": -0.05, "Si85": 0.54, "H86": -0.08, "H87": -0.07, "mean of all atoms": 0.04}, "gap_eV": {"r²SCAN+rVV10": 2.07, "HSE06-D3(BJ)": 2.5}, "dipole_e_Å": 0.01}, {"state": "saddle 1", "is": "a saddle", "energy_eV": 2.21, "lengths_Å": {"Si85–Si5": 3.8, "Si85–H83": 2.81, "H87–H86": 1.14, "Si85–H86": 1.53, "Si85–H87": 1.64, "Si5–H83": 1.5}, "angles_deg": {"H86–Si85–Si5": 159, "H87–Si85–Si5": 151, "H83–Si5–Si85": 40, "H86–Si85–H83": 175, "H87–Si85–H83": 142, "Si5–H83–Si85": 120, "Si85–H86–H87": 75, "Si85–H87–H86": 63}, "imaginary_wavenumber_per_cm": 1037, "stiff_vibrations_per_cm": [1688, 2121, 2132, 2149, 2154, 2202, 2225], "bonded_neighbours_Å": {"Si5": "H83 1.50, Si2 2.34, Si3 2.35, Si17 2.35", "H83": "Si5 1.50", "Si85": "H88 1.49, H89 1.49, H86 1.53, H87 1.64", "H86": "Si85 1.53", "H87": "Si85 1.64"}, "loewdin_charges_e": {"Si5": 0.14, "H83": -0.07, "Si85": 0.13, "H86": 0.08, "H87": 0.11, "mean of all atoms": 0.04}, "gap_eV": {"r²SCAN+rVV10": 2.06, "HSE06-D3(BJ)": 2.5}, "dipole_e_Å": 0.05}, {"state": "intermediate 1", "is": "a minimum", "energy_eV": 1.62, "lengths_Å": {"Si85–Si5": 2.66, "Si85–H83": 1.57, "H87–H86": 0.74, "Si85–H86": 3.32, "Si85–H87": 3.49, "Si5–H83": 1.8}}, {"state": "intermediate 2", "is": "a minimum", "energy_eV": 1.63, "lengths_Å": {"Si85–Si5": 2.64, "Si85–H83": 1.55, "H87–H86": 0.74, "Si85–H86": 5.51, "Si85–H87": 5.57, "Si5–H83": 1.84}}, {"state": "saddle 2", "is": "a saddle", "energy_eV": 1.63, "lengths_Å": {"Si85–Si5": 2.62, "Si85–H83": 1.54, "H87–H86": 0.74, "Si85–H86": 5.54, "Si85–H87": 5.58, "Si5–H83": 1.91}, "angles_deg": {"H86–Si85–Si5": 157, "H87–Si85–Si5": 161, "H83–Si5–Si85": 36, "H86–Si85–H83": 141, "H87–Si85–H83": 146, "Si5–H83–Si85": 98, "Si85–H86–H87": 89, "Si85–H87–H86": 83}, "imaginary_wavenumber_per_cm": 156, "stiff_vibrations_per_cm": [1963, 2121, 2142, 2149, 2151, 4425], "bonded_neighbours_Å": {"Si5": "Si2 2.34, Si3 2.34, Si17 2.37, Si85 2.62", "H83": "Si85 1.54", "Si85": "H88 1.50, H89 1.50, H83 1.54, Si5 2.62", "H86": "H87 0.74", "H87": "H86 0.74"}, "loewdin_charges_e": {"Si5": 0.21, "H83": -0.04, "Si85": 0.15, "H86": 0.04, "H87": 0.04, "mean of all atoms": 0.04}, "gap_eV": {"r²SCAN+rVV10": 2.03, "HSE06-D3(BJ)": 2.46}, "dipole_e_Å": -0.05}, {"state": "the path's end", "is": "a minimum", "energy_eV": -0.09, "lengths_Å": {"Si85–Si5": 2.35, "Si85–H83": 1.48, "H87–H86": 0.74, "Si85–H86": 3.65, "Si85–H87": 3.74, "Si5–H83": 3.28}, "stiff_vibrations_per_cm": [2142, 2148, 2195, 2215, 2232, 4425], "bonded_neighbours_Å": {"Si5": "Si2 2.35, Si3 2.35, Si85 2.35, Si17 2.36", "H83": "Si85 1.48", "Si85": "H83 1.48, H88 1.48, H89 1.49, Si5 2.35", "H86": "H87 0.74", "H87": "H86 0.74"}, "loewdin_charges_e": {"Si5": -0.01, "H83": -0.07, "Si85": 0.4, "H86": 0.04, "H87": 0.04, "mean of all atoms": 0.04}, "gap_eV": {"r²SCAN+rVV10": 2.05, "HSE06-D3(BJ)": 2.48}, "dipole_e_Å": -0.01}, {"state": "the surface after the step", "is": "a minimum", "lengths_Å": {"Si85–Si5": 2.35, "Si85–H83": 1.48, "Si5–H83": 3.28}, "stiff_vibrations_per_cm": [2142, 2147, 2198, 2213, 2230], "bonded_neighbours_Å": {"Si5": "Si3 2.35, Si2 2.35, Si85 2.35, Si17 2.36", "H83": "Si85 1.48", "Si85": "H83 1.48, H88 1.49, H89 1.49, Si5 2.35"}, "loewdin_charges_e": {"Si5": -0.01, "H83": -0.07, "Si85": 0.4, "mean of all atoms": 0.04}, "gap_eV": {"r²SCAN+rVV10": 2.05, "HSE06-D3(BJ)": 2.48}, "band_edges_from_the_vacuum_eV": {"r²SCAN+rVV10": {"highest_filled": -5.31, "lowest_empty": -3.27}, "HSE06-D3(BJ)": {"highest_filled": -5.55, "lowest_empty": -3.06}}, "dipole_e_Å": -0.02}, {"state": "the leaving gas", "is": "a molecule of H₂", "lengths_Å": {"H87–H86": 0.74}, "stiff_vibrations_per_cm": [4431], "bonded_neighbours_Å": {"H86": "H87 0.74", "H87": "H86 0.74"}, "loewdin_charges_e": {"H86": 0.04, "H87": 0.04, "mean of all atoms": 0.04}, "homo_lumo_gap_eV": {"r²SCAN+rVV10": 10.91, "HSE06-D3(BJ)": 11.49}}]}, "structures": {"about": "Positions in Å of the reacting groups and the atoms that hold them, with the vacuum along +z. The slab is periodic in its plane, so two bonded atoms may be printed a cell apart. The minima and saddles are r²SCAN+rVV10's.", "the path's start": "Si2 3.85 1.37 14.88; Si3 7.69 1.37 14.87; Si5 5.77 2.71 14.88; Si17 5.77 4.08 12.97; H83 5.77 3.59 16.09; Si85 7.66 2.37 18.84; H86 8.87 1.63 18.39; H87 7.66 2.47 20.31; H88 7.66 3.72 18.24; H89 6.45 1.63 18.40", "saddle 1": "Si2 3.84 1.37 14.88; Si3 7.69 1.37 14.89; Si5 5.76 2.71 14.86; Si17 5.76 4.08 12.96; H83 5.74 3.62 16.05; Si85 6.99 2.86 18.45; H86 7.78 2.47 19.70; H87 6.73 2.73 20.07; H88 6.51 4.24 18.69; H89 5.84 1.92 18.40", "saddle 2": "Si2 3.83 1.35 14.87; Si3 7.69 1.35 14.86; Si5 5.76 2.67 14.92; Si17 5.77 4.07 13.01; H83 6.41 4.10 16.00; Si85 5.70 3.72 17.31; H86 6.36 3.92 22.81; H87 5.67 4.17 22.87; H88 4.27 3.72 16.84; H89 6.01 2.25 17.35", "the path's end": "Si2 3.84 1.34 14.86; Si3 7.68 1.35 14.87; Si5 5.76 2.70 14.92; Si17 5.76 4.09 13.01; H83 6.54 4.66 17.42; Si85 5.63 3.53 17.11; H86 6.04 4.47 20.61; H87 5.34 4.71 20.65; H88 4.24 3.92 17.45; H89 6.01 2.37 17.97"}, "run_times": ["relaxations with the learned potential PET-MAD and D3(BJ) (84 atoms): 15 s on 8 vCPUs (Intel Xeon).", "search for the step's paths with the learned potential PET-MAD and D3(BJ) (89 atoms): 2,933 s on 16 vCPUs (AMD EPYC).", "r²SCAN+rVV10 relaxation in our DFT code, with the learned potential PET-MAD choosing the steps, 3 runs (84 to 89 atoms): 30 to 48 s each on 16 vCPUs (AMD EPYC).", "r²SCAN+rVV10 single point in our DFT code, with a search for lower electronic states, 9 runs (84 to 89 atoms): 51 to 129 s each on 16 vCPUs (AMD EPYC, Intel Xeon).", "r²SCAN+rVV10 relaxation of a molecule in our DFT code, with the learned potential PET-MAD choosing the steps, 2 runs (2 to 5 atoms): 19 to 21 s each on 8 vCPUs (AMD EPYC).", "r²SCAN+rVV10 single point of a molecule in our DFT code, with a search for lower electronic states, 2 runs (2 to 5 atoms): 20 to 21 s each on 8 vCPUs (AMD EPYC).", "r²SCAN+rVV10 search for saddles and their ends in our DFT code, with the learned potential PET-MAD choosing the steps (89 atoms): 892 s on 16 vCPUs (AMD EPYC).", "rev-vdW-DF2 single point of a molecule in our DFT code, with a search for lower electronic states, 2 runs (2 to 5 atoms): 10 to 13 s each on 8 vCPUs (AMD EPYC).", "RPBE single point of a molecule in our DFT code, with a search for lower electronic states, 2 runs (2 to 5 atoms): 6 to 9 s each on 8 vCPUs (AMD EPYC).", "HSE06-D3(BJ) single point of a molecule in our DFT code, with a search for lower electronic states, 2 runs (2 to 5 atoms): 15 to 16 s each on 8 vCPUs (AMD EPYC).", "ωB97M-V single point of a molecule in our DFT code, with a search for lower electronic states, 2 runs (2 to 5 atoms): 37 s each on 8 vCPUs (AMD EPYC).", "rev-vdW-DF2 single point in our DFT code, with a search for lower electronic states (84 atoms): 49 s on 16 vCPUs (AMD EPYC).", "RPBE single point in our DFT code, with a search for lower electronic states (84 atoms): 36 s on 16 vCPUs (AMD EPYC).", "HSE06-D3(BJ) single point in our DFT code, with a search for lower electronic states (84 atoms): 17 s on one H200.", "ωB97M-V single point in our DFT code, with a search for lower electronic states (84 atoms): 42 s on one H200.", "rev-vdW-DF2 single points on 5 structures in our DFT code, with a search for lower electronic states (89 atoms): 315 s on 16 vCPUs (AMD EPYC).", "RPBE single points on 5 structures in our DFT code, with a search for lower electronic states (89 atoms): 223 s on 16 vCPUs (AMD EPYC).", "HSE06-D3(BJ) single points on 5 structures in our DFT code, with a search for lower electronic states (89 atoms): 84 s on one H200.", "ωB97M-V single points on 5 structures in our DFT code, with a search for lower electronic states (89 atoms): 215 s on one H200.", "r²SCAN+rVV10 force constants by finite differences in our DFT code, 6 runs (84 to 89 atoms): 339 to 782 s each on 16 vCPUs (AMD EPYC, Intel Xeon).", "r²SCAN+rVV10 force constants by finite differences in our DFT code, 2 runs (2 to 5 atoms): 35 to 48 s each on 8 vCPUs (AMD EPYC).", "single points of a molecule or a capped cluster in HSE06-D3(BJ), ωB97M-V, r²SCAN+rVV10, in a triple-zeta basis, in our DFT code, 8 runs (2 to 19 atoms): 3 to 14 s each on 8 vCPUs (AMD EPYC).", "CCSD(T) of a molecule or a capped cluster in a triple-zeta basis, with MP2 in a quadruple-zeta one, in our DFT code, 8 runs (2 to 19 atoms): 4 to 229 s each on 8 vCPUs (AMD EPYC)."]}